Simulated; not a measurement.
{"formula": "Pd5Si2", "space_group": "C2/c", "property": "relaxed structure and formation energy", "method": {"name": "r²SCAN", "program": "dft", "known_error": "On alloys and other crystals with few anions or none in our tests, it missed measured formation enthalpies by 0.05 eV per atom and volumes by 1.5% on average. Its competing phases and elements may have used any of our builds. Put on one zero, their energies agreed within 0.13 meV per atom in nine of ten, but about one magnetic run in fifty ended in another state."}, "notes": ["A learned potential took the relaxation's first steps, and DFT finished it. No distortion of lower symmetry was looked for, except any that an order of spins or orbitals brings, so the crystal may be unstable against one.", "The hull is built from a list of measured and predicted phases of these elements, in the same method. Most of those were relaxed by a learned potential and then loosely by DFT, which in a few left the potential's cell as it was.", "In our tests the cohesive energies of 22 transition metals missed by 0.4 eV per atom on average, and a compound carries its elements' errors in proportion.", "The states at the Fermi level are averaged over about 0.1 eV.", "A label such as Pd1 counts that element's sites, in the structure's order.", "The formation energy is relative to fcc Pd (ferromagnetic in r²SCAN, unlike the real metal; the moments lower that metal by about 10 meV per Pd atom) and diamond Si.", "Our list of phases has no other structure of this formula, so none was compared."], "values": {"formation_energy_eV_per_atom": -0.6, "energy_above_hull_meV_per_atom": 40, "cohesive_energy_eV_per_atom": 4.86, "band_gap_eV": 0.0, "states_at_fermi_level_per_eV_per_atom": 0.31, "unenhanced_sommerfeld_coefficient_mJ_per_K2_per_mol_of_atoms": 0.72, "density_g_per_cm3": 9.49, "volume_Å3_per_atom": 14.7, "magnetic_order": "none", "dimensions_of_bonding": 3, "is_polar": false, "nearest_neighbours_Å": {"Pd–Si": 2.35}, "neighbours": {"Pd1": "4 Si (2 at 2.39 and 2 at 2.47 Å) and 8 Pd (2 at 2.82, 4 at 2.84 and 2 at 2.85 Å) [distorted cuboctahedron]", "Pd2": "3 Si (1 at 2.35, 1 at 2.38 and 1 at 2.72 Å, the nearest two 122° apart) and 9 Pd at 2.84 to 3.15 Å", "Pd3": "3 Si (1 at 2.37, 1 at 2.46 and 1 at 2.53 Å) and 9 Pd at 2.84 to 3.07 Å", "Si": "8 Pd at 2.35 to 2.72 Å"}, "shortest_distances_of_other_pairs_Å": {"Si–Si": 3.75}, "lowest_mixture_of_other_formulas": [{"formula": "Pd3Si", "space_group": "Pnma", "share_of_atoms": 0.571, "formation_energy_eV_per_atom": -0.608, "structure_is_from": "the Materials Project"}, {"formula": "Pd2Si", "space_group": "P-62m", "share_of_atoms": 0.429, "formation_energy_eV_per_atom": -0.683, "structure_is_from": "the Materials Project"}], "energy_above_that_mixture_meV_per_atom": 40}, "structure": {"cell": {"a": 12.935, "b": 5.787, "c": 5.549, "beta": 97.68}, "sites": [["Pd", "4e", 0, 0.0423, 0.25], ["Pd", "8f", 0.0907, 0.3716, 0.9615], ["Pd", "8f", 0.2213, 0.0698, 0.3038], ["Si", "8f", 0.1115, 0.2352, 0.5655]], "relaxed_in": "r²SCAN", "before_relaxation": {"source": "a calculated one from the Alexandria database", "space_group": "C2/c", "cell": {"a": 13.075, "b": 5.818, "c": 5.594, "beta": 97.68}, "sites": [["Pd", "4e", 0, 0.0432, 0.25], ["Pd", "8f", 0.0905, 0.3717, 0.961], ["Pd", "8f", 0.2216, 0.0706, 0.2997], ["Si", "8f", 0.112, 0.2342, 0.5649]]}}, "notes_on_the_results": {"notes": ["The relaxed crystal is itself among the listed phases, one from Alexandria.", "No lower state came from starting with parallel spins."]}, "run_times": {"relaxation_and_ground_state": ["The learned potential PET-MAD, first guess at the structure, which DFT may not use (14 atoms): 13 s on 4 vCPUs (AMD EPYC).", "r²SCAN single point, 4 runs (14 atoms): from 9 s (160 k-points, light settings) to 30 s (160 k-points, spin-polarised, light settings) on 4 vCPUs, summing to 87 s.", "r²SCAN single point (14 atoms, 160 k-points, spin-polarised, light settings): 14 s on 16 vCPUs (Intel Xeon).", "r²SCAN relaxation (14 atoms, 192 k-points, 6 steps): 70 s on 4 vCPUs (AMD EPYC 7R13).", "r²SCAN single point with band energies (14 atoms, 240 k-points, bands at 280 k-points): 3 s on one H100 GPU.", "Together these used 15 vCPU-minutes and 3 s of an H100."]}}